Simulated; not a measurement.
{"series": "Ions by the loss of F from InF₃₋ₙClₙ, in the gas", "what_changes": "the number of F ligands that Cl replaces, n", "about": "These values are gathered from the members' own records, and the series may have further members that aren't given here. A pair of members is compared in the methods that have both. The methods disagree on it if two put it in opposite orders, each by more than any stated margin, and it's otherwise too close to tell if one is within that margin. Signs are counted likewise. A percentage is null where the mean size is within the margin. Agreement between methods doesn't show that they're right.", "quantities": [{"quantity": "the threshold at 0 K of dissociative attachment, with the electron on what is lost, in eV", "methods_and_checks": ["A threshold is the least energy that an electron has to bring for the parts at rest, with no barrier or resonance calculated, and a negative one means that the step gives out energy. Single points in PySCF, in a triple-zeta basis with diffuse functions (quadruple zeta for CCSD(T)), on ωB97X-D3(BJ) structures, with a shared spin–orbit shift and, unless the value is vertical, zero-point energy. A member may never have been made. Each ion has the lowest form that any start reached. Other isomers weren't searched for, and may lie lower. Thresholds of attachment aren't checked against measurements."], "members": [{"member": "e⁻ + InF3 → InF2 + F⁻", "ωB97M-V": 1.02, "PBE0-D3(BJ)": 0.96, "r²SCAN-D4": 0.99, "B2GP-PLYP-D3(BJ)": 0.95, "CCSD(T)": 1.09}, {"member": "e⁻ + InF2Cl → InFCl + F⁻", "ωB97M-V": 1.1, "PBE0-D3(BJ)": 1.03, "r²SCAN-D4": 1.07, "B2GP-PLYP-D3(BJ)": 1.01, "CCSD(T)": 1.15}, {"member": "e⁻ + InFCl2 → InCl2 + F⁻", "ωB97M-V": 1.15, "PBE0-D3(BJ)": 1.08, "r²SCAN-D4": 1.12, "B2GP-PLYP-D3(BJ)": 1.05, "CCSD(T)": 1.2}], "agreement": {"margin": 0.05, "all methods": {"on_each_member's_sign": {"agree": 3, "disagree": 0}, "on_each_pair's_order": {"agree": 2, "disagree": 0, "too_close_to_tell": 1}}, "PBE0-D3(BJ) against ωB97M-V": {"on_each_member's_sign": {"agree": 3, "disagree": 0}, "on_each_pair's_order": {"agree": 2, "disagree": 0, "too_close_to_tell": 1}, "mean_difference": -0.0667, "mean_absolute_difference_as_percent_of_the_mean_size": 6.1, "mean_absolute_difference_in_changes_between_members_as_percent_of_their_mean_size": 7.7}, "r²SCAN-D4 against ωB97M-V": {"on_each_member's_sign": {"agree": 3, "disagree": 0}, "on_each_pair's_order": {"agree": 2, "disagree": 0, "too_close_to_tell": 1}, "mean_difference": -0.03, "mean_absolute_difference_as_percent_of_the_mean_size": 2.8, "mean_absolute_difference_in_changes_between_members_as_percent_of_their_mean_size": 0.0}, "B2GP-PLYP-D3(BJ) against ωB97M-V": {"on_each_member's_sign": {"agree": 3, "disagree": 0}, "on_each_pair's_order": {"agree": 2, "disagree": 0, "too_close_to_tell": 1}, "mean_difference": -0.0867, "mean_absolute_difference_as_percent_of_the_mean_size": 8.0, "mean_absolute_difference_in_changes_between_members_as_percent_of_their_mean_size": 23.1}, "CCSD(T) against ωB97M-V": {"on_each_member's_sign": {"agree": 3, "disagree": 0}, "on_each_pair's_order": {"agree": 2, "disagree": 0, "too_close_to_tell": 1}, "mean_difference": 0.0567, "mean_absolute_difference_as_percent_of_the_mean_size": 5.2, "mean_absolute_difference_in_changes_between_members_as_percent_of_their_mean_size": 15.4}}}, {"quantity": "the threshold at 0 K of dissociative ionisation, in eV", "methods_and_checks": ["A threshold is the least energy that an electron has to bring for the parts at rest, with no barrier or resonance calculated, and a negative one means that the step gives out energy. Single points in PySCF, in a triple-zeta basis with diffuse functions (quadruple zeta for CCSD(T)), on ωB97X-D3(BJ) structures, with a shared spin–orbit shift and, unless the value is vertical, zero-point energy. A member may never have been made. Each ion has the lowest form that any start reached. Other isomers weren't searched for, and may lie lower. The check that follows covers only the members that are marked as within it. On 16 measured thresholds of dissociative ionisation (of halomethanes, three hydrides and three carbonyls), ωB97M-V is off by a mean of 0.25 eV (2.1%), which passes the limit of 3% that was set beforehand, as do its trends."], "members": [{"member": "e⁻ + InF3 → InF2⁺ + F + 2 e⁻", "ωB97M-V": 13.34, "PBE0-D3(BJ)": 13.22, "r²SCAN-D4": 13.37, "B2GP-PLYP-D3(BJ)": 13.35, "CCSD(T)": 13.44}, {"member": "e⁻ + InF2Cl → InFCl⁺ + F + 2 e⁻", "ωB97M-V": 12.92, "PBE0-D3(BJ)": 12.79, "r²SCAN-D4": 12.98, "B2GP-PLYP-D3(BJ)": 12.9, "CCSD(T)": 13.02}, {"member": "e⁻ + InFCl2 → InCl2⁺ + F + 2 e⁻", "ωB97M-V": 12.58, "PBE0-D3(BJ)": 12.44, "r²SCAN-D4": 12.65, "B2GP-PLYP-D3(BJ)": 12.54, "CCSD(T)": 12.66}], "agreement": {"margin": 0.05, "all methods": {"on_each_member's_sign": {"agree": 3, "disagree": 0}, "on_each_pair's_order": {"agree": 3, "disagree": 0}}, "PBE0-D3(BJ) against ωB97M-V": {"on_each_member's_sign": {"agree": 3, "disagree": 0}, "on_each_pair's_order": {"agree": 3, "disagree": 0}, "mean_difference": -0.13, "mean_absolute_difference_as_percent_of_the_mean_size": 1.0, "mean_absolute_difference_in_changes_between_members_as_percent_of_their_mean_size": 2.6}, "r²SCAN-D4 against ωB97M-V": {"on_each_member's_sign": {"agree": 3, "disagree": 0}, "on_each_pair's_order": {"agree": 3, "disagree": 0}, "mean_difference": 0.0533, "mean_absolute_difference_as_percent_of_the_mean_size": 0.4, "mean_absolute_difference_in_changes_between_members_as_percent_of_their_mean_size": 5.3}, "B2GP-PLYP-D3(BJ) against ωB97M-V": {"on_each_member's_sign": {"agree": 3, "disagree": 0}, "on_each_pair's_order": {"agree": 3, "disagree": 0}, "mean_difference": -0.0167, "mean_absolute_difference_as_percent_of_the_mean_size": 0.2, "mean_absolute_difference_in_changes_between_members_as_percent_of_their_mean_size": 6.6}, "CCSD(T) against ωB97M-V": {"on_each_member's_sign": {"agree": 3, "disagree": 0}, "on_each_pair's_order": {"agree": 3, "disagree": 0}, "mean_difference": 0.0933, "mean_absolute_difference_as_percent_of_the_mean_size": 0.7, "mean_absolute_difference_in_changes_between_members_as_percent_of_their_mean_size": 2.6}}}, {"quantity": "the threshold at 0 K of dissociative attachment, with the electron on what remains, in eV", "methods_and_checks": ["A threshold is the least energy that an electron has to bring for the parts at rest, with no barrier or resonance calculated, and a negative one means that the step gives out energy. Single points in PySCF, in a triple-zeta basis with diffuse functions (quadruple zeta for CCSD(T)), on ωB97X-D3(BJ) structures, with a shared spin–orbit shift and, unless the value is vertical, zero-point energy. A member may never have been made. Each ion has the lowest form that any start reached. Other isomers weren't searched for, and may lie lower. Thresholds of attachment aren't checked against measurements."], "members": [{"member": "e⁻ + InF3 → InF2⁻ + F", "ωB97M-V": 1.19, "PBE0-D3(BJ)": 1.11, "r²SCAN-D4": 1.24, "B2GP-PLYP-D3(BJ)": 1.09, "CCSD(T)": 1.21}, {"member": "e⁻ + InF2Cl → InFCl⁻ + F", "ωB97M-V": 1.18, "PBE0-D3(BJ)": 1.1, "r²SCAN-D4": 1.23, "B2GP-PLYP-D3(BJ)": 1.08, "CCSD(T)": 1.19}, {"member": "e⁻ + InFCl2 → InCl2⁻ + F", "ωB97M-V": 1.18, "PBE0-D3(BJ)": 1.09, "r²SCAN-D4": 1.21, "B2GP-PLYP-D3(BJ)": 1.06, "CCSD(T)": 1.18}], "agreement": {"margin": 0.05, "all methods": {"on_each_member's_sign": {"agree": 3, "disagree": 0}, "on_each_pair's_order": {"agree": 0, "disagree": 0, "too_close_to_tell": 3}}, "PBE0-D3(BJ) against ωB97M-V": {"on_each_member's_sign": {"agree": 3, "disagree": 0}, "on_each_pair's_order": {"agree": 0, "disagree": 0, "too_close_to_tell": 3}, "mean_difference": -0.0833, "mean_absolute_difference_as_percent_of_the_mean_size": 7.0, "mean_absolute_difference_in_changes_between_members_as_percent_of_their_mean_size": null}, "r²SCAN-D4 against ωB97M-V": {"on_each_member's_sign": {"agree": 3, "disagree": 0}, "on_each_pair's_order": {"agree": 0, "disagree": 0, "too_close_to_tell": 3}, "mean_difference": 0.0433, "mean_absolute_difference_as_percent_of_the_mean_size": 3.7, "mean_absolute_difference_in_changes_between_members_as_percent_of_their_mean_size": null}, "B2GP-PLYP-D3(BJ) against ωB97M-V": {"on_each_member's_sign": {"agree": 3, "disagree": 0}, "on_each_pair's_order": {"agree": 0, "disagree": 0, "too_close_to_tell": 3}, "mean_difference": -0.107, "mean_absolute_difference_as_percent_of_the_mean_size": 9.0, "mean_absolute_difference_in_changes_between_members_as_percent_of_their_mean_size": null}, "CCSD(T) against ωB97M-V": {"on_each_member's_sign": {"agree": 3, "disagree": 0}, "on_each_pair's_order": {"agree": 0, "disagree": 0, "too_close_to_tell": 3}, "mean_difference": 0.01, "mean_absolute_difference_as_percent_of_the_mean_size": 0.8, "mean_absolute_difference_in_changes_between_members_as_percent_of_their_mean_size": null}}}]}